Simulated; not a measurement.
{"formula": "CaSbF5", "space_group": "Cc", "property": "piezoelectric response", "method": {"name": "r²SCAN, from the Berry phases and stresses of strained cells, the Born charges and the vibrations at Γ, at 0 K", "program": "dft", "known_error": "In our tests of r²SCAN on three crystals like wurtzite, d₃₃ was 2 to 20% from the measured one, and a soft crystal's coefficients, or those whose electrons' and atoms' parts largely cancel, can be much further off."}, "notes": ["The coefficients are the independent ones of one domain, in Voigt's notation, with x along a and y in the plane of a and b. e is for a held strain, and d for a free crystal.", "The values leave out spin–orbit coupling.", "The remaining notes are on the crystal's structure and ground state.", "The gap of a halide in r²SCAN is typically 25 to 35% too narrow, by our tests."], "caution": "Some of these results are doubtful; see the notes after them.", "values": {"largest_longitudinal_e_C_per_m2": 0.37, "largest_longitudinal_d_pC_per_N": null, "largest_shear_d_pC_per_N": null, "size_of_hydrostatic_d_pC_per_N": 16.9, "largest_longitudinal_g_mV_m_per_N": null, "largest_thickness_coupling_k2_percent": 12.3, "largest_shear_thickness_coupling_k2_percent": null, "largest_clamped_film_e31f_C_per_m2": 0.52, "largest_harvesting_figure_GPa": 3.0, "e_C_per_m2": {"e11": -0.35, "e12": -0.04, "e13": 0.08, "e15": 0.03, "e24": -0.18, "e26": -0.11, "e31": 0.13, "e32": -0.18, "e33": 0.37, "e35": -0.03}, "d_pC_per_N": null, "elastic_constants_GPa": {"C11": 39.4, "C12": -7.6, "C13": 7.8, "C22": 66.9, "C23": 25.0, "C33": 53.5, "C44": 18.2, "C55": 24.5, "C66": 2.1, "C15": 20.6, "C25": -11.1, "C35": -4.8, "C46": -3.0}}, "structure": {"cell": {"a": 8.474, "b": 6.853, "c": 8.443, "beta": 108.54}, "sites": [["Ca", "4a", 0, 0.004, 0], ["Sb", "4a", 0.013, 0.4553, 0.7748], ["F", "4a", 0.0238, 0.1218, 0.7555], ["F", "4a", 0.2315, 0.4982, 0.9798], ["F", "4a", 0.2614, 0.0775, 0.1513], ["F", "4a", 0.4438, 0.1604, 0.4586], ["F", "4a", 0.4496, 0.2149, 0.8578]], "relaxed_in": "r²SCAN", "starting_structure": "a calculated one from the Materials Project"}, "ground_state": {"method": "r²SCAN", "program": "dft", "energy_above_hull_meV_per_atom": 61, "magnetic_order": "none"}, "notes_on_the_results": {"notes": ["The longitudinal e is largest in size along (x, y, z) = (0.02, 0.00, 1.00), at +0.37 C/m². Of that, −0.25 comes from the electrons with the atoms held, and +0.62 from the atoms' shifts.", "A plate's most nearly longitudinal thickness vibration has a coupling k² of up to 12.3%, with the plate's normal along (x, y, z) = (−0.89, 0.00, 0.45). Along it, the static permittivity with the cell held is 5.4, and the stiffness against stretching is 21 GPa. A shear thickness vibration's k² is too unsure to count as a result, since a small error in the forces would change it by more than a quarter.", "In a film that its substrate holds in the plane, the transverse coefficient e₃₁,f, which is the charge on its faces for a stretch in the plane, is up to 0.52 C/m² in size, with the film's normal along (x, y, z) = (0.05, 0.97, 0.22). The harvesting figure e₃₁,f²/ε is up to 3.0 GPa, with the normal along (x, y, z) = (0.00, 0.95, 0.30), where the film's relative permittivity is 9.8.", "The strain coefficients d are too unsure to count one by one, since together they would change by more than a quarter with C₁₁, C₂₂, … C₆₆ each 1 GPa stiffer and the vibrations stiffer by their likely error. Most of that change comes from the elastic constants. So stiffened, the largest longitudinal d would be 22.2 pC/N, a plate's largest voltage coefficient g would be 366 mV m/N and the largest shear coefficient would be 44.3 pC/N. The hydrostatic coefficient, which is the polarisation that an equal pressure on all sides gives, is less sensitive, and is 16.9 pC/N in size.", "Those oversensitive figures came out as follows: the shear k² 13.2%, the largest longitudinal d 40.2 pC/N, a plate's largest g 500.1 mV m/N and the largest shear coefficient 91.8 pC/N.", "The remaining notes are on the crystal's structure and ground state.", "The crystal's relaxation began in space group P1 with 14 atoms in the primitive cell, and ended within 0.03 Å of the higher symmetry of space group Cc.", "Another structure of this formula, one from the Materials Project in space group Cmcm, lies 51 meV per atom below the crystal."]}, "run_times": {"this_property": ["r²SCAN DFPT Γ-point phonons, permittivity and Born charges with their ground state (14 atoms, 48 k-points): 13 min on 16 vCPUs (AMD EPYC).", "r²SCAN single point with Berry-phase polarisation, 13 runs (14 atoms, 75 k-points): 43 to 67 s each on 4 vCPUs (AMD EPYC), summing to 12 min.", "Together these used 4.3 vCPU-hours."]}}